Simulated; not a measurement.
{"formula": "Mg9In2Ga", "space_group": "P4/mmm", "property": "plasma frequency and Fermi velocity", "method": {"name": "r²SCAN", "program": "The DFT code and BoltzTraP2 26.3.1", "known_error": "In our tests on 28 metals, its plasma frequencies missed the measured ones by 13% in the median and were mostly too high, most of all in the magnets Fe and FeSn, at 1.7 and 2.6 times the measured."}, "notes": ["BoltzTraP2 interpolated the bands from 3465 irreducible k-points. The sums over the Fermi surface are at 300 K, without spin–orbit coupling. The plasma frequency is Drude's, unscreened. All electrons are taken to have one mean free path λ, which isn't calculated. Correlations that make electrons heavier are left out."], "values": {"plasma_frequency_eV": 7.31, "rms_fermi_velocity_1e5_m_per_s": 10.8, "resistivity_times_mean_free_path_1e-16_ohm_m2": 10.3, "lowest_plasma_frequency_eV": 7.12, "highest_plasma_frequency_eV": 7.41, "resistivity_times_mean_free_path_along_best_axis_1e-16_ohm_m2": 10.1, "resistivity_times_mean_free_path_along_worst_axis_1e-16_ohm_m2": 10.9}, "structure": {"cell": {"a": 4.415, "c": 13.232}, "sites": [["Mg", "1a", 0, 0, 0], ["Mg", "2e", 0, 0.5, 0.5], ["Mg", "2g", 0, 0, 0.3296], ["Mg", "4i", 0, 0.5, 0.1588], ["In", "2h", 0.5, 0.5, 0.33], ["Ga", "1c", 0.5, 0.5, 0]], "relaxed_in": "r²SCAN", "starting_structure": "a calculated one from the Alexandria database"}, "ground_state": {"method": "r²SCAN", "program": "dft", "energy_above_hull_meV_per_atom": 17, "magnetic_order": "none"}, "notes_on_the_results": {"notes": ["The plasma frequency is 7.41 eV in the ab plane and 7.12 along c, with a root mean square of 7.31. On their own k-mesh, these sums have 0.37 states per eV and atom at the Fermi level.", "The resistivity times λ is 10.1 × 10⁻¹⁶ Ω m² in the ab plane and 10.9 along c, with a harmonic mean of 10.3."]}, "run_times": {"this_property": ["r²SCAN single point with band energies, 12 runs (12 atoms, 243 k-points): from 8 s (bands at 44 k-points) to 44 s (bands at 1,732 k-points) on 16 vCPUs (AMD EPYC), summing to 4.2 min.", "BoltzTraP2, band interpolation and Boltzmann transport, 5 runs (12 atoms, 11 bands): from 19 s (44 irreducible k-points) to 39 s (1,320 irreducible k-points) on 4 vCPUs (AMD EPYC), summing to 2.4 min.", "BoltzTraP2, band interpolation and Boltzmann transport (12 atoms, 11 bands, 3,465 irreducible k-points): 86 s on 32 vCPUs (AMD EPYC).", "Together these used 2.0 vCPU-hours."]}}